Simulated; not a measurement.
{"formula": "MgCo3B2", "space_group": "P6/mmm", "property": "relaxed structure and formation energy", "method": {"name": "r²SCAN", "program": "dft", "known_error": "On alloys and other crystals with few anions or none in our tests, it missed measured formation enthalpies by 0.05 eV per atom and volumes by 1.5% on average. Its competing phases and elements may have used any of our builds. Put on one zero, their energies agreed within 0.13 meV per atom in nine of ten, but about one magnetic run in fifty ended in another state."}, "notes": ["A learned potential took the relaxation's first steps, and DFT finished it. No distortion of lower symmetry was looked for, except any that an order of spins or orbitals brings, so the crystal may be unstable against one.", "The hull is built from a list of measured and predicted phases of these elements, in the same method. Most of those were relaxed by a learned potential and then loosely by DFT, which in a few left the potential's cell as it was.", "In our tests the cohesive energies of 22 transition metals missed by 0.4 eV per atom on average, and a compound carries its elements' errors in proportion.", "The states at the Fermi level are averaged over about 0.1 eV.", "The formation energy is relative to hcp Mg, ferromagnetic fcc Co (lower in r²SCAN than its usual form) and α-rhombohedral B.", "r²SCAN puts the magnetic metals Cr, Fe and Co too low in energy beside many of their compounds, so one that has been made can seem unstable, most of all where that element is among its competing phases. In our tests, the formation energies of CoSb, Co₂P, Zr₂Co, HfCo₂, FeGe, FeSi and Cr₃Si lay about 0.1 to 0.2 eV per atom above measured ones, but those of Pt's alloys with Cr or Fe (CrPt₃, FePt, FePt₃ and Fe₃Pt) lay about as far below."], "structure": {"cell": {"a": 5.042, "c": 2.702}, "sites": [["Mg", "1a", 0, 0, 0], ["Co", "3g", 0.5, 0, 0.5], ["B", "2c", "1/3", "2/3", 0]], "relaxed_in": "r²SCAN", "before_relaxation": {"source": "a calculated one, made by putting other elements into a structure from the Materials Project or the Crystallography Open Database and relaxing it with the learned potential PET-OMat", "space_group": "P6/mmm", "cell": {"a": 5.069, "c": 2.737}, "sites": [["Mg", "1a", 0, 0, 0], ["Co", "3g", 0.5, 0, 0.5], ["B", "2c", "1/3", "2/3", 0]]}}, "values": {"formation_energy_eV_per_atom": -0.18, "energy_above_hull_meV_per_atom": 24, "cohesive_energy_eV_per_atom": 4.89, "band_gap_eV": 0.0, "states_at_fermi_level_per_eV_per_atom": 0.26, "unenhanced_sommerfeld_coefficient_mJ_per_K2_per_mol_of_atoms": 0.61, "density_g_per_cm3": 6.22, "volume_Å3_per_atom": 9.91, "magnetic_order": "none", "dimensions_of_bonding": 3, "is_polar": false, "nearest_neighbours_Å": {"Co–B": 1.99, "Mg–Mg": 2.7}, "neighbours": {"Mg": "2 Mg at 2.70 Å, 12 Co at 2.86 Å and 6 B at 2.91 Å", "Co": "4 B at 1.99 Å, 6 Co (4 at 2.52 and 2 at 2.70 Å) and 4 Mg at 2.86 Å", "B": "6 Co at 1.99 Å and 3 Mg at 2.91 Å [BCo₆ trigonal prism]"}, "lowest_mixture_of_other_formulas": [{"formula": "Mg10Co19B16", "space_group": "I-43m", "share_of_atoms": 0.75, "formation_energy_eV_per_atom": -0.221, "structure_is_by_analogy": true}, {"formula": "CoB", "space_group": "Pnma", "share_of_atoms": 0.133, "formation_energy_eV_per_atom": -0.287, "structure_is_from": "the Materials Project"}, {"formula": "Co", "share_of_atoms": 0.117}], "energy_above_that_mixture_meV_per_atom": 24}, "notes_on_the_results": {"notes": ["Another structure of this formula, one built by analogy with a form of MgNi₃B₂, in space group P6_422, lies 16 meV per atom below the crystal. That structure has a formation energy of −0.196 eV per atom and 9.8 Å³ per atom, and is listed with 18 atoms in its primitive cell. On its own mesh of k-points, that structure's gap is zero in r²SCAN.", "The relaxed crystal is itself among the listed phases, one from our own calculations.", "No lower state came from starting with parallel or opposed spins."]}, "run_times": {"relaxation_and_ground_state": ["The learned potential PET-OMat, first guess at the structure, which DFT may not use (6 atoms): 8 s on 4 vCPUs (AMD EPYC).", "r²SCAN single point, 12 runs: from 4 s (6 atoms, 637 k-points, light settings) to 31 s (12 atoms, 312 k-points, spin-polarised, light settings) on 4 vCPUs, summing to 2.0 min.", "r²SCAN single point (12 atoms, 384 k-points, spin-polarised, light settings): 8 s on 16 vCPUs (AMD EPYC).", "r²SCAN relaxation (6 atoms, 896 k-points, 5 steps): 12 s on 4 vCPUs (AMD EPYC).", "r²SCAN single point with band energies (6 atoms, 960 k-points, bands at 293 k-points): 13 s on 4 vCPUs (Intel Xeon Platinum 8124M).", "Together these used 12 vCPU-minutes."]}}